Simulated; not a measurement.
{"formula": "K2S2", "space_group": "P-62m", "property": "effective masses", "method": {"name": "r²SCAN+rVV10 without spin–orbit coupling or phonons, as the bare bands' conductivity masses, averaged over each edge's carriers at 300 K", "program": "The DFT code and BoltzTraP2 26.3.1", "known_error": "In our tests against HSE06 with spin–orbit coupling, r²SCAN's mean masses were 8% off for the electrons of 12 semiconductors and 13% off for the holes of nine, which were mostly too light."}, "notes": ["A carrier's mass is the harmonic mean over directions.", "The distance to the next band is the least at one k-point, among the states within 0.1 eV of the edge.", "The remaining notes are on the crystal's structure and ground state.", "The gap in r²SCAN+rVV10 is typically 20 to 30% too narrow, by our tests."], "caution": "The crystal's structure or ground state is in some doubt; see the notes after the results.", "structure": {"cell": {"a": 8.45, "c": 5.779}, "sites": [["K", "3f", 0.3074, 0, 0], ["K", "3g", 0.6422, 0, 0.5], ["S", "2e", 0, 0, 0.3164], ["S", "4h", "1/3", "2/3", 0.185]], "relaxed_in": "r²SCAN+rVV10", "starting_structure": "a calculated one from the Materials Project"}, "values": {"electron_mass_mₑ": 0.52, "electron_masses_by_direction_mₑ": {"in the ab plane": 1.8, "along c": 0.21}, "electron_density_of_states_mass_mₑ": 0.84, "effective_density_of_conduction_states_at_300_K_per_cm3": 1.9e+19, "conduction_bottom_at": "A", "distance_to_the_next_conduction_band_eV": 0.2, "hole_mass_mₑ": 2.2, "hole_masses_by_direction_mₑ": {"in the ab plane": 3.7, "along c": 1.2}, "hole_density_of_states_mass_mₑ": 3.6, "effective_density_of_valence_states_at_300_K_per_cm3": 1.7e+20, "valence_top_at": "Γ", "distance_to_the_next_valence_band_eV": 0.0}, "ground_state": {"method": "r²SCAN+rVV10", "program": "dft", "energy_above_hull_meV_per_atom": 0, "magnetic_order": "none"}, "notes_on_the_results": {"notes": ["Two bands meet at the valence top.", "The remaining notes are on the crystal's structure and ground state.", "Only estimates put some other structures of this formula higher, so one may still be lower. They rest partly on a stored DFT result in the DFT code's r²SCAN, shifted by a fit to the scale of the DFT code's r²SCAN+rVV10, and partly on structures that a learned potential relaxed, and DFT didn't."]}, "run_times": {"this_property": ["r²SCAN+rVV10 single point with band energies (12 atoms, 36 k-points, bands at 20 k-points): 14 s on 4 vCPUs (AMD EPYC).", "r²SCAN+rVV10 single point with band energies, 5 runs (12 atoms, 36 k-points): from 8 s (bands at 171 k-points) to 21 s (bands at 320 k-points) on 16 vCPUs (AMD EPYC), summing to 64 s.", "BoltzTraP2, band interpolation and Boltzmann transport (12 atoms, 9 bands, 415 irreducible k-points): 10 s on 4 vCPUs (Intel Xeon).", "Together these used 19 vCPU-minutes."]}}